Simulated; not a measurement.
{"formula": "TlCdInBr4", "space_group": "P2_1/m", "property": "relaxed structure and formation energy", "method": {"name": "r²SCAN+rVV10", "program": "our DFT code"}, "notes": ["A learned potential took the relaxation's first steps, and DFT finished it. No distortion of lower symmetry was looked for, except any that an order of spins or orbitals brings, so the crystal may be unstable against one.", "The values with spin–orbit coupling rest on a further run, with no atom moved. All the others leave it out. In our tests on six compounds, our DFT code and VASP differed by 0.01 eV per atom on average in the coupling's effect on the formation energy.", "The hull is built from a list of measured and predicted phases of these elements, in the same method. Most of those were relaxed by a learned potential and then loosely by DFT, which in a few left the potential's cell as it was.", "Without spin–orbit coupling, which lowers free atoms of Tl, Pb, Bi and Po, the cohesive energy is too high.", "A label such as Br1 counts that element's sites, in the structure's order.", "Our list of phases has no other structure of this formula, so none was compared.", "Without spin–orbit coupling, the gap in r²SCAN+rVV10 of a halide of Tl or Pb is typically about 10% too narrow.", "With spin–orbit coupling a gap in r²SCAN+rVV10 is usually too narrow, so it needn't be nearer the real one than the gap without."], "structure": {"cell": {"a": 7.465, "b": 7.389, "c": 8.918, "beta": 107.83}, "sites": [["Tl", "2e", 0.2234, 0.25, 0.055], ["Cd", "2e", 0.7693, 0.25, 0.2001], ["In", "2e", 0.2487, 0.25, 0.5585], ["Br", "2e", 0.5707, 0.25, 0.3911], ["Br", "2e", 0.5834, 0.25, 0.9035], ["Br", "4f", -0.0196, 0.0107, 0.7329]], "relaxed_in": "r²SCAN+rVV10", "before_relaxation": {"source": "a calculated one from the Alexandria database", "space_group": "P2_1/m", "cell": {"a": 7.783, "b": 7.786, "c": 9.041, "beta": 107.87}, "sites": [["Tl", "2e", 0.2192, 0.25, 0.0586], ["Cd", "2e", 0.7565, 0.25, 0.1983], ["In", "2e", 0.2424, 0.25, 0.56], ["Br", "2e", 0.5605, 0.25, 0.3866], ["Br", "2e", 0.5605, 0.25, 0.905], ["Br", "4f", 0.0056, 0.0058, 0.7382]]}}, "values": {"formation_energy_eV_per_atom": -0.88, "energy_above_hull_meV_per_atom": 70, "cohesive_energy_eV_per_atom": 2.63, "band_gap_eV": 2.83, "gap_is_direct": true, "least_direct_gap_eV": 2.83, "density_g_per_cm3": 5.33, "volume_Å3_per_atom": 33.45, "magnetic_order": "none", "formation_energy_with_spin_orbit_eV_per_atom": -0.85, "band_gap_with_spin_orbit_eV": 2.69, "least_direct_gap_with_spin_orbit_eV": 2.69, "dimensions_of_bonding": 3, "is_polar": false, "nearest_neighbours_Å": {"Cd–Br": 2.58, "In–Br": 3.19, "Tl–Br": 3.31}, "neighbours": {"Tl": "8 Br (6 at 3.31 to 3.39 and 2 at 3.94 Å) and 2 Cd at 3.88 and 3.98 Å [1 more Br at 4.55 Å]", "Cd": "4 Br (2 at 2.58 and 2 at 2.62 Å) [CdBr₄ tetrahedron, angles 95 to 116°]", "In": "6 Br at 3.19 to 3.39 Å [distorted InBr₆ trigonal prism; 2 more Br at 3.91 Å]", "Br1": "1 Cd at 2.58 Å, 1 In at 3.19 Å and 1 Tl at 3.31 Å", "Br2": "1 Cd at 2.58 Å, 1 In at 3.32 Å and 3 Tl (1 at 3.36 and 2 at 3.94 Å)", "Br3": "1 Cd at 2.62 Å, 2 In at 3.27 and 3.39 Å and 2 Tl at 3.37 and 3.39 Å"}, "lowest_mixture_of_other_formulas": [{"formula": "TlCdBr3", "space_group": "Pnma", "share_of_atoms": 0.714, "formation_energy_eV_per_atom": -1.033, "structure_is_from": "the Materials Project"}, {"formula": "InBr", "space_group": "Cmcm", "share_of_atoms": 0.286, "formation_energy_eV_per_atom": -0.741, "structure_is_from": "the Materials Project"}], "energy_above_that_mixture_meV_per_atom": 70}, "notes_on_the_results": {"notes": ["Through its 8 Br, Tl shares faces with 2 In, edges with 4 Tl and 4 Cd, and corners with 2 Tl and 6 In. Through its 4 Br, Cd shares edges with 4 Tl and 1 In, and corners with 4 In. Through its 6 Br, In shares faces with 2 Tl, edges with 1 Cd and 2 In, and corners with 6 Tl and 4 Cd.", "The formation energy is relative to hcp Tl, hcp Cd, fcc In and solid Br₂.", "No moments survive from a start with parallel spins.", "The band gap is direct, at the zone-boundary point k = (0.5, 0, 0). Here k is in the reciprocal axes of the conventional cell."], "on_the_method": {"known_error": "On compounds with a large volume per atom in our tests, it missed measured formation enthalpies by 0.06 eV per atom and volumes by 1.7% on average. Its competing phases and elements may have used any of our builds. Put on one zero, their energies agreed within 0.13 meV per atom in nine of ten, but about one magnetic run in fifty ended in another state."}}, "run_times": {"relaxation_and_ground_state": ["The learned potential PET-MAD, first guess at the structure, which DFT may not use (14 atoms): 8 s on 4 vCPUs (AMD EPYC).", "Our DFT code, r²SCAN+rVV10 single point (14 atoms, 3×3×3 k-mesh, spin-polarised): 9 s on 16 vCPUs (Intel Xeon).", "Our DFT code, r²SCAN+rVV10 single point (14 atoms, 18 k-points): 12 s on 4 vCPUs (Intel Xeon).", "Our DFT code, r²SCAN+rVV10 relaxation, 2 runs (14 atoms): 13 s (90 k-points, 2 steps) and 19 s (3×3×3 k-mesh, 9 steps) on 16 vCPUs (Intel Xeon).", "Our DFT code, r²SCAN+rVV10 single point with band energies, 2 runs (14 atoms, 3×3×3 k-mesh): 8 s (bands at 26 k-points) and 9 s (bands at 74 k-points) on 16 vCPUs (Intel Xeon).", "Our DFT code, r²SCAN+rVV10+SOC single point with band energies, 2 runs (14 atoms, 18 k-points): 12 s (bands at 12 k-points) and 14 s (with a search for the band edges over many further k-points) on 16 vCPUs.", "Together these used 24 vCPU-minutes."]}}